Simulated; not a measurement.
{"formula": "La3PdIn12", "space_group": "P4/mmm", "property": "Bader charges", "method": {"name": "r²SCAN, with Bader's analysis of the density", "program": "our DFT code", "known_error": "In our tests on over 100 crystals, our DFT code's and VASP's mean charges of an element differed by 0.01 e in the median, and by about 0.3 e at most, in perchlorates, where our DFT code's match a calculation with all the electrons."}, "notes": ["Sites are numbered by element in the order of the structure's list, and are given only where an element's atoms differ by 0.05 e or more.", "A Bader charge is not an oxidation state: in a salt it's usually smaller, and in an alloy it also counts how the atoms share the space.", "Our own script averages the atoms' charges, and gives any maximum of the density on a bond between two like atoms of a non-metal or metalloid to those atoms.", "Electrons between the atoms, as in an electride, count as an atom's unless the density has a maximum there."], "structure": {"cell": {"a": 4.717, "c": 18.39}, "sites": [["La", "1a", 0, 0, 0], ["La", "2g", 0, 0, 0.265], ["Pd", "1b", 0, 0, 0.5], ["In", "1c", 0.5, 0.5, 0], ["In", "1d", 0.5, 0.5, 0.5], ["In", "2h", 0.5, 0.5, 0.2545], ["In", "4i", 0, 0.5, 0.1314], ["In", "4i", 0, 0.5, 0.3971]], "relaxed_in": "r²SCAN", "starting_structure": "a calculated one from the Alexandria database"}, "values": {"mean_charges_e": {"La": 1.24, "Pd": -0.61, "In": -0.26}, "charges_of_unlike_sites_e": {"In1": -0.38, "In2": -0.05, "In3": -0.39, "In4": -0.41, "In5": -0.06}, "mean_basin_volumes_Å3": {"La": 23.9, "Pd": 21.9, "In": 26.3}}, "ground_state": {"method": "r²SCAN", "program": "our DFT code", "energy_above_hull_meV_per_atom": 73, "magnetic_order": "none"}, "run_times": {"this_property": ["Our DFT code, r²SCAN single point with Bader charges (16 atoms, 256 k-points): 21 s on 16 vCPUs (Intel Xeon)."]}}